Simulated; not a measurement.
{"material": "amorphous Ge₄₂Te₃₀S₂₈", "family": "selector and phase-change alloys", "design": {"base": "Ge", "second": "Te", "second_percent": 30, "third": "S", "third_percent": 28, "fourth": null, "fourth_percent": 0}, "nominal_atomic_percent": {"Ge": 42.0, "S": 28.0, "Te": 30.0}, "method": "One cell of this glass, which learned potentials quenched from the melt and DFT then relaxed. One cell's values scatter about the glass's. The melts were cooled under a load, which was chosen to bring six trial glasses near their measured densities. So fast a quench leaves more disorder than a real glass has, and the composition may really crystallise or unmix. VASP then calculated the cells in r²SCAN+rVV10 at one k-point, without spin. A cell counts as relaxed if no force is over 0.15 eV/Å. A learned potential proposes how the ions follow a strain or a field, and directions in which it slides are pinned. That can leave one cell's modulus a fifth too high. The moduli are Voigt's averages, an upper bound. Neighbours are counted within 0.4 Å of the sum of their covalent radii but not across four-membered rings, and their means are over the atoms. The mean bond length averages each kind of bond's median. The formation energy is from the elements' crystals and molecules, whose runs had their own cutoff and k-meshes, with no correction. The electrons' responses are plain r²SCAN's. The spectrum is of independent electrons on a finer mesh, with the empty bands raised by HSE06's shift. Tauc's line is fitted where α is 100,000 to 400,000 per cm. The index is at 1550 nm, from that spectrum alone. The index leaves out the defects' absorption, below the Tauc gap or under 0.25 eV in r²SCAN. A nearly gapless cell's index can be a fifth from the others'.", "check_against_measurements": {"summary": "Against measurements on chalcogenide films and glasses, this method's mean error, and its root-mean-square error in a change, were: density 3% low and 4% (32 cases, and 1 with no value); Young's modulus 14% low and 20% (32 cases); index 7% high and 11% (18 cases); dielectric constant κ 4% high and 24% (8 cases, and 2 with no value); Tauc gap 22% low and 29% (27 cases). Over amorphous materials of all sorts, they were 1% high and 2% for 50 bond lengths, and 1% high and 13% for 53 coordination numbers. Between like materials the Tauc gap did no better than predicting no change. There were too few cases to judge dielectric constant κ. No formation energy or thermal conductivity was compared.", "properties": {"density": {"bar": "met", "least_change_taken_as_resolved": "10%"}, "Young's modulus": {"bar": "missed, with an error in a change of 20%, against a bar of 13% and 44% for predicting no change", "least_change_taken_as_resolved": "22%"}, "refractive index": {"bar": "missed, with an error in a change of 11%, against a bar of 3.5% and 22% for predicting no change", "least_change_taken_as_resolved": "13%"}, "mean bond length": {"bar": "missed, with an error in a change of 2.7% among films, against a bar of 2% and 22% for predicting no change", "least_change_taken_as_resolved": "4%"}, "mean coordination number": {"bar": "missed, with an error in a change of 13% (15% among films), against a bar of 10% and 69% for predicting no change", "least_change_taken_as_resolved": "17%"}}, "failed": {"Tauc gap, between like materials": "an error in a change of 29%, against a bar of 9% and 24% for predicting no change"}}, "atoms_in_the_cell": {"Ge": 42, "S": 28, "Te": 30}, "density_g_per_cm3": 4.505, "youngs_modulus_gpa": 25.76, "mean_coordination": 2.84, "mean_bond_length_angstrom": 2.487, "formation_energy_ev_per_atom": -0.084, "bulk_modulus_gpa": 19.965, "shear_modulus_gpa": 10.024, "failures": [], "structure_from_the_learned_potential": {"cubic_cell_side_angstrom": 14.26, "positions_angstrom": {"Ge": [[12.92, 4.993, 11.316], [10.631, 8.431, 11.826], [1.812, 5.977, 5.694], [2.336, 9.182, 6.969], [11.256, 9.05, 5.458], [3.794, 8.234, 4.095], [3.6, 0.455, 10.442], [5.567, 12.65, 1.942], [11.35, 4.106, 0.175], [5.787, 0.534, 4.678], [9.69, 5.412, 2.858], [3.239, 6.498, 14.228], [10.791, 1.112, 2.956], [8.197, 0.482, 7.477], [8.218, 7.634, 10.162], [5.04, 6.69, 9.526], [7.895, 4.844, 13.705], [3.554, 11.547, 9.401], [1.273, 11.217, 0.795], [3.439, 0.814, 2.298], [12.369, 1.804, 10.286], [6.767, 12.829, 10.488], [0.033, 10.188, 4.152], [0.119, 1.998, 1.428], [6.842, 2.191, 3.032], [0.198, 8.926, 12.216], [10.729, 13.075, 10.638], [10.513, 3.291, 4.171], [7.431, 9.121, 3.749], [1.585, 2.486, 4.685], [8.794, 12.431, 4.008], [10.031, 7.831, 14.249], [5.165, 9.608, 0.086], [0.488, 3.691, 12.454], [7.902, 4.315, 9.852], [4.364, 3.263, 12.269], [5.901, 0.639, 9.41], [2.995, 0.414, 7.142], [1.396, 8.277, 3.483], [7.519, 10.399, 13.664], [10.721, 0.693, 6.82], [7.566, 6.575, 7.116]], "S": [[3.322, 2.814, 3.286], [4.061, 13.402, 3.777], [6.632, 8.25, 8.406], [3.978, 6.291, 5.232], [3.943, 11.415, 0.679], [8.0, 6.933, 0.453], [8.386, 9.46, 11.673], [1.591, 3.877, 6.426], [2.211, 1.453, 8.923], [1.561, 0.288, 1.242], [7.274, 13.312, 5.726], [6.761, 6.046, 11.119], [0.62, 6.224, 3.823], [5.579, 10.941, 10.091], [2.534, 12.777, 10.917], [5.164, 0.52, 0.971], [12.893, 3.789, 9.408], [3.318, 1.312, 12.517], [1.363, 0.454, 5.591], [1.076, 7.256, 7.337], [2.491, 9.602, 9.25], [3.674, 12.531, 7.342], [12.136, 9.919, 3.593], [4.75, 1.578, 6.387], [13.953, 2.69, 3.508], [0.787, 3.906, 0.419], [0.837, 11.868, 2.991], [9.21, 3.703, 1.106]], "Te": [[11.346, 13.41, 4.706], [6.686, 2.358, 11.336], [5.048, 7.602, 1.841], [11.388, 6.441, 5.532], [5.167, 4.298, 0.238], [8.214, 2.873, 5.317], [2.541, 4.838, 11.224], [13.758, 11.087, 10.835], [11.949, 2.936, 6.314], [0.022, 1.195, 11.933], [12.496, 14.021, 8.605], [1.108, 8.529, 0.986], [8.811, 12.338, 8.877], [11.817, 6.607, 1.483], [5.229, 10.111, 5.042], [10.066, 6.596, 7.996], [13.529, 7.254, 10.291], [0.271, 11.115, 6.609], [8.88, 9.995, 5.859], [10.009, 1.384, 11.209], [5.998, 4.609, 7.877], [12.165, 10.431, 12.987], [12.179, 0.815, 0.731], [8.506, 0.275, 2.03], [12.284, 9.976, 7.695], [10.385, 5.048, 12.051], [7.313, 6.562, 4.571], [4.09, 8.325, 12.398], [7.604, 12.912, 12.982], [9.455, 10.196, 1.155]]}}, "structure_relaxed_by_dft": {"cubic_cell_side_angstrom": 14.205, "positions_angstrom": {"Ge": [[13.029, 5.252, 11.296], [10.75, 8.532, 11.823], [1.745, 5.868, 5.738], [2.316, 8.986, 7.012], [11.121, 8.961, 5.544], [3.742, 8.126, 4.036], [3.635, 0.394, 10.505], [5.563, 12.567, 1.942], [11.344, 4.005, 0.012], [5.827, 0.465, 4.669], [9.574, 5.255, 2.682], [3.268, 6.416, 14.033], [10.799, 0.986, 2.943], [8.379, 0.501, 7.521], [8.067, 7.504, 10.204], [4.856, 6.758, 9.442], [7.906, 4.834, 13.536], [3.59, 11.466, 9.364], [1.271, 11.051, 0.76], [3.436, 0.782, 2.281], [12.439, 2.174, 9.818], [6.81, 12.773, 10.436], [14.171, 10.041, 4.12], [0.118, 1.873, 1.384], [6.846, 2.14, 3.058], [0.218, 9.663, 12.408], [10.798, 13.596, 10.49], [10.484, 3.224, 4.067], [7.32, 9.143, 3.799], [1.538, 2.393, 4.66], [8.689, 12.24, 4.046], [10.093, 7.745, 14.188], [5.137, 9.526, 0.081], [0.461, 3.717, 12.4], [7.666, 4.399, 10.048], [4.341, 3.166, 12.359], [5.885, 0.674, 9.387], [3.039, 0.399, 7.145], [1.345, 8.137, 3.441], [7.504, 10.295, 13.61], [10.789, 0.655, 6.714], [7.511, 6.498, 7.131]], "S": [[3.247, 2.793, 3.247], [4.054, 13.329, 3.763], [6.575, 8.207, 8.379], [3.917, 6.245, 5.296], [3.903, 11.309, 0.726], [8.045, 6.88, 0.435], [8.435, 9.375, 11.651], [1.532, 3.748, 6.426], [2.27, 1.424, 8.947], [1.577, 0.17, 1.214], [7.234, 13.178, 5.731], [6.4, 6.166, 11.224], [0.544, 6.099, 3.863], [5.649, 10.868, 10.005], [2.581, 12.64, 10.935], [5.177, 0.522, 0.967], [13.235, 4.195, 9.254], [3.172, 1.28, 12.533], [1.403, 0.363, 5.583], [1.008, 7.082, 7.439], [2.456, 9.558, 9.274], [3.734, 12.464, 7.325], [12.006, 9.724, 3.613], [4.766, 1.569, 6.344], [13.824, 2.478, 3.485], [0.834, 3.795, 0.423], [0.719, 11.742, 2.932], [9.184, 3.564, 0.9]], "Te": [[11.29, 13.201, 4.686], [6.641, 2.267, 11.45], [5.104, 7.501, 1.842], [11.265, 6.36, 5.583], [5.254, 4.289, 0.313], [8.235, 2.797, 5.373], [2.653, 4.848, 11.254], [13.453, 11.592, 10.883], [11.984, 2.919, 6.175], [13.959, 1.293, 11.773], [12.709, 14.117, 8.424], [1.07, 8.352, 0.914], [8.999, 12.226, 8.992], [11.813, 6.411, 1.475], [5.044, 10.087, 5.026], [10.024, 6.352, 8.05], [13.844, 7.607, 10.649], [0.243, 10.923, 6.6], [8.778, 9.946, 5.984], [9.829, 1.941, 9.866], [5.884, 4.557, 7.96], [11.867, 10.754, 13.071], [12.087, 0.75, 0.638], [8.481, 0.189, 2.071], [12.155, 9.927, 7.747], [10.446, 5.089, 11.815], [7.252, 6.535, 4.577], [3.94, 8.427, 12.294], [7.485, 12.824, 12.987], [9.456, 10.097, 1.158]]}}, "run_times": ["melt and quench on a learned NEP in LAMMPS, and an anneal on PET-MAD-S 1.6, 6 runs (100 atoms): 1,074 to 1,217 s each on 4 vCPUs (AMD EPYC).", "r²SCAN+rVV10 relaxation in VASP, 6 runs (100 atoms): 361 to 3,372 s each on 16 vCPUs (AMD EPYC, Intel Xeon).", "r²SCAN response to a field in VASP, 3 runs (100 atoms): 2,629 to 3,681 s each on 16 vCPUs (AMD EPYC).", "r²SCAN+rVV10 force constants in VASP, 3 runs (100 atoms): 558 to 911 s each on 16 vCPUs (AMD EPYC, Intel Xeon).", "r²SCAN+rVV10 elastic constants in VASP, 6 runs (100 atoms): 747 to 1,100 s each on 16 vCPUs (AMD EPYC, Intel Xeon).", "HSE06 levels in VASP, 4 runs (100 atoms): 174 to 421 s each on 16 vCPUs (AMD EPYC).", "r²SCAN optical spectrum in VASP, 4 runs (100 atoms): 518 to 599 s each on 16 vCPUs (AMD EPYC).", "r²SCAN response to a field in VASP, with no result: 142 s on 16 vCPUs (AMD EPYC)."]}